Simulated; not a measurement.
{"formula": "Fe7Ga12", "space_group": "P-1", "property": "relaxed structure and formation energy", "method": {"name": "r²SCAN", "program": "dft", "known_error": "On magnetic metals in our tests, it missed measured formation enthalpies by 0.08 eV per atom and volumes by 2% on average. Its competing phases and elements may have used any of our builds. Put on one zero, their energies agreed within 0.13 meV per atom in nine of ten, but about one magnetic run in fifty ended in another state."}, "notes": ["The hull is built from a list of measured and predicted phases of these elements, in the same method. Most of those were relaxed by a learned potential and then loosely by DFT, which in a few left the potential's cell as it was.", "In our tests the cohesive energies of 22 transition metals missed by 0.4 eV per atom on average, and a compound carries its elements' errors in proportion.", "The states at the Fermi level are averaged over about 0.1 eV.", "A label such as Fe1 counts that element's sites, in the structure's order.", "The formation energy is relative to ferromagnetic bcc Fe and α-Ga.", "Our list of phases has no other structure of this formula, so none was compared.", "r²SCAN puts the magnetic metals Cr, Fe and Co too low in energy beside many of their compounds, so one that has been made can seem unstable, most of all where that element is among its competing phases. In our tests, the formation energies of CoSb, Co₂P, Zr₂Co, HfCo₂, FeGe, FeSi and Cr₃Si lay about 0.1 to 0.2 eV per atom above measured ones, but those of Pt's alloys with Cr or Fe (CrPt₃, FePt, FePt₃ and Fe₃Pt) lay about as far below.", "r²SCAN can give a metal moments that are too large, or that the real one lacks, and can choose the wrong order."], "caution": "Some of these results are doubtful; see the notes after them.", "values": {"formation_energy_eV_per_atom": -0.059, "energy_above_hull_meV_per_atom": 50, "cohesive_energy_eV_per_atom": 3.57, "band_gap_eV": 0.0, "states_at_fermi_level_per_eV_per_atom": 0.41, "unenhanced_sommerfeld_coefficient_mJ_per_K2_per_mol_of_atoms": 0.96, "density_g_per_cm3": 7.64, "volume_Å3_per_atom": 14.04, "magnetic_order": "ferromagnetic", "kind_of_order_is_decided_in_this_method": false, "net_moment_μB_per_formula_unit": 15.07, "dimensions_of_bonding": 3, "is_polar": false, "nearest_neighbours_Å": {"Fe–Ga": 2.46}, "neighbours": {"Fe1": "8 Ga at 2.46 to 2.67 Å and 2 Fe at 2.56 Å", "Fe2": "8 Ga at 2.46 to 2.72 Å and 3 Fe (1 at 2.56, 1 at 2.61 and 1 at 2.95 Å)", "Fe3": "7 Ga at 2.50 to 2.69 Å and 4 Fe at 2.53 to 2.95 Å", "Fe4": "8 Ga at 2.49 to 2.67 Å and 3 Fe (1 at 2.53, 1 at 2.57 and 1 at 2.65 Å)", "Ga1": "5 Fe at 2.49 to 2.61 Å and 8 Ga at 2.57 to 3.14 Å", "Ga2": "5 Fe at 2.46 to 2.57 Å and 7 Ga at 2.73 to 3.11 Å", "Ga3": "5 Fe at 2.50 to 2.68 Å and 7 Ga at 2.66 to 3.02 Å", "Ga4": "3 Fe (1 at 2.46, 1 at 2.50 and 1 at 2.57 Å) and 9 Ga at 2.68 to 3.22 Å", "Ga5": "5 Fe at 2.50 to 2.69 Å and 8 Ga at 2.81 to 3.12 Å", "Ga6": "4 Fe at 2.51 to 2.72 Å and 8 Ga at 2.55 to 3.11 Å"}, "lowest_mixture_of_other_formulas": [{"formula": "Fe3Ga4", "space_group": "C2/m", "share_of_atoms": 0.663, "formation_energy_eV_per_atom": -0.113, "structure_is_from": "the Materials Project"}, {"formula": "FeGa3", "space_group": "P4_2/mnm", "share_of_atoms": 0.337, "formation_energy_eV_per_atom": -0.103, "structure_is_from": "the Materials Project"}], "energy_above_that_mixture_meV_per_atom": 50}, "structure": {"cell": {"a": 4.972, "b": 6.224, "c": 8.885, "alpha": 88.4, "beta": 78.01, "gamma": 82.71}, "sites": [["Fe", "1a", 0, 0, 0], ["Fe", "2i", 0.087, 0.362, 0.098], ["Fe", "2i", 0.2335, 0.5254, 0.5899], ["Fe", "2i", 0.4398, 0.8317, 0.4311], ["Ga", "2i", 0.0948, 0.1822, 0.5027], ["Ga", "2i", 0.2191, 0.2831, 0.821], ["Ga", "2i", 0.2755, 0.8662, 0.7213], ["Ga", "2i", 0.2751, 0.9953, 0.2007], ["Ga", "2i", 0.2949, 0.5106, 0.3035], ["Ga", "2i", 0.3807, 0.6901, 0.9822]], "relaxed_in": "r²SCAN", "before_relaxation": {"source": "a guess, made by putting other elements into another crystal's structure, and relaxing or resizing it with learned potentials", "space_group": "P-1", "cell": {"a": 4.929, "b": 6.314, "c": 8.859, "alpha": 88.86, "beta": 75.56, "gamma": 83.6}, "sites": [["Fe", "1a", 0, 0, 0], ["Fe", "2i", 0.0856, 0.3452, 0.1206], ["Fe", "2i", 0.2241, 0.5296, 0.5984], ["Fe", "2i", 0.4426, 0.8325, 0.4288], ["Ga", "2i", 0.1051, 0.1834, 0.4911], ["Ga", "2i", 0.1994, 0.2934, 0.8303], ["Ga", "2i", 0.2704, 0.8797, 0.717], ["Ga", "2i", 0.2953, 0.9771, 0.1901], ["Ga", "2i", 0.3045, 0.5172, 0.306], ["Ga", "2i", 0.3691, 0.6748, 0.9682]]}}, "notes_on_the_results": {"notes": ["DFT reaches this structure both by itself and after a learned potential has taken the relaxation's first steps. No distortion of lower symmetry was looked for, except any that an order of spins or orbitals brings, so the crystal may be unstable against one.", "The magnetic order is undecided, since the lowest states are too close to rank with confidence."]}, "run_times": {"relaxation_and_ground_state": ["The learned potential PET-OMat, first guess at the structure, which DFT may not use (19 atoms): 12 s on 4 vCPUs (AMD EPYC).", "r²SCAN single point, 53 runs: from 14 s (19 atoms, 36 k-points, spin-polarised) to 2.5 min (38 atoms, 96 k-points, spin-polarised, light settings) on 16 vCPUs, summing to 39 min.", "r²SCAN relaxation, 6 runs (spin-polarised): from 47 s (19 atoms, 72 k-points, 8 steps) to 4.7 min (76 atoms, 40 k-points, 9 steps) on 16 vCPUs, summing to 15 min.", "r²SCAN single point with band energies, 2 runs (19 atoms, 384 k-points, bands at 225 k-points, spin-polarised): 2.1 to 2.2 min each on 16 vCPUs (AMD EPYC).", "Together these used 16 vCPU-hours."]}}